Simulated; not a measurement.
{"formula": "Fe2Ge", "space_group": "P-62m", "property": "electric field gradients and quadrupole couplings", "method": {"name": "r²SCAN", "program": "dft", "known_error": "In our tests on 74 crystals, none a known magnet or with a U, 83 quadrupole couplings lay typically 10% from the measured ones, but small ones can be far off, and in four salts with nearly degenerate d orbitals Fe's Mössbauer splittings were mostly 1.6 to 3 times too large."}, "notes": ["The gradients are for atoms at rest. Vzz is the tensor's principal value of largest size. A coupling is the size of eQVzz/h, for the isotope's tabulated quadrupole moment Q (Stone, IAEA, INDC(NDS)-0833, 2021). A site's number counts its element's sites in the structure's order.", "The gradients are those of the magnetic state, whose order, uneven filling of the orbitals or slight distortion can give a site a gradient or an asymmetry that the structure's symmetry forbids. Where it makes a site's atoms differ, the largest is given. An NQR line leaves out the hyperfine field of that order, which would split it.", "The remaining notes are on the crystal's structure and ground state.", "r²SCAN puts the magnetic metals Cr, Fe and Co too low in energy beside many of their compounds, so one that has been made can seem unstable, most of all where that element is among its competing phases.", "r²SCAN can give a metal moments that are too large, or that the real one lacks, and can choose the wrong order."], "caution": "Some of these results are doubtful; see the notes after them.", "values": {"sites": {"Fe1": {"Vzz_1e21_V_per_m2": -2.54, "asymmetry": 0.37}, "Fe2": {"Vzz_1e21_V_per_m2": 0.83, "asymmetry": 0.27}, "Ge1": {"Vzz_1e21_V_per_m2": 0.88, "asymmetry": 0.0, "Vzz_axis": "along c", "isotope": "73Ge", "quadrupole_coupling_size_MHz": 4.19, "highest_NQR_line_MHz": 0.699}, "Ge2": {"Vzz_1e21_V_per_m2": 10.4, "asymmetry": 0.0, "Vzz_axis": "along c", "isotope": "73Ge", "quadrupole_coupling_size_MHz": 49.4, "highest_NQR_line_MHz": 8.23}}}, "structure": {"cell": {"a": 6.528, "c": 3.047}, "sites": [["Fe", "3f", 0.3892, 0, 0], ["Fe", "3g", 0.7268, 0, 0.5], ["Ge", "1a", 0, 0, 0], ["Ge", "2d", "1/3", "2/3", 0.5]], "relaxed_in": "r²SCAN", "starting_structure": "a calculated one from the Open Quantum Materials Database"}, "ground_state": {"method": "r²SCAN", "program": "dft", "energy_above_hull_meV_per_atom": 107, "magnetic_order": "ferromagnetic"}, "notes_on_the_results": {"notes": ["By Löwdin's projections, Ge1's p orbital along the axis of Vzz holds 1.04 electrons, and the two across it 1.15 each on average; Ge2's p orbital along the axis of Vzz holds 0.98 electrons, and the two across it 1.16 each on average. These counts move charge from anions to cations, so they compare only between sites with like neighbours, and to about 0.03 electron. In our tests an imbalance of under 0.2 electron followed the gradient poorly.", "At Fe1 and Fe2, a coarser mesh of k-points may change the gradient by up to a quarter, or by 0.04 × 10²¹ V/m² where it is small.", "The remaining notes are on the crystal's structure and ground state.", "Another structure of this formula, one built by analogy with a form of Ni₂Ge, in space group Pnma, lies 25 meV per atom below the crystal."]}, "run_times": {"this_property": ["r²SCAN single point with electric field gradients, 2 runs (9 atoms, spin-polarised): 57 s (2,100 k-points) and 95 s (4,563 k-points) on 16 vCPUs (AMD EPYC).", "r²SCAN single point (9 atoms, 1,024 k-points, spin-polarised): 1.9 min on 4 vCPUs (AMD EPYC).", "Together these used 48 vCPU-minutes."]}}